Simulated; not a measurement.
{"formula": "Sr2CoWO6", "space_group": "P2_1/c", "property": "orbital make-up of the electronic states", "method": {"name": "r²SCAN+U (U = 2.3 eV on Co and 3 eV on W), with Löwdin's projections of the states", "program": "our DFT code", "known_error": "In our tests on eleven compounds of Cr to Ni, VASP's U, which acts on other orbitals than our DFT code's, gave the d states 1 to 9 points more of the valence edge, in one made the lowest empty state another band's, and moved the d states' centre up by up to 0.4 eV and the anion's p down by up to 0.6 in the five where those were compared, while another choice of orbitals often changes a share by 10 to 60% of itself."}, "notes": ["Our DFT code projects the states on free atoms' orbitals, made orthogonal by Löwdin's method, and our own script averages over energy, so counts and shares are approximate.", "A shell's centre is the mean energy of the middle 80% of its filled states, over all its element's atoms, and its marks are the means around their 10% and 90% points. Its count includes its share of the bonds, so a formally empty shell has one too.", "What a shell has below the lowest energy that is counted, as in the 2s bands of N, O and F, is left out, so its count can be short.", "Energies are from the valence-band top, and states are counted down to −12 eV. A shell may have gaps between its marks, so its centre is a mean and needn't be a level. Weight in a distant band can pull a mark far out, and the centre too.", "The U lowers the filled states of the shell that it acts on and raises the empty ones, so these figures depend on its size.", "The shares of the highest filled and the lowest empty state are means over any states that are degenerate with them. Those within 0.3 eV can differ, since a flatter band nearby can outweigh that state.", "The rest of the states lies in shells that aren't named, such as most elements' outer s, or in no orbital, as between the atoms. Most metals' empty p shells aren't projected on, so their neighbours' counts and shares take in part of that weight.", "The empty d shell of Sr is projected on for the shares, and not for the counts.", "The d shell of Sr is wide enough to take in part of the neighbours' states, so its weight in the filled states can be too high.", "These states are calculated without spin–orbit coupling, which would split W 5d.", "The remaining notes are on the crystal's structure and ground state.", "In our tests on oxides, the gap in r²SCAN with a U missed measured ones by 0.5 eV on average, and was about as often too wide as too narrow.", "r²SCAN+U can choose the wrong magnetic order, or give one to a crystal that really has none."], "caution": "The crystal's structure or ground state is in some doubt; see the notes after the results.", "structure": {"cell": {"a": 5.621, "b": 5.612, "c": 9.709, "beta": 125.27}, "sites": [["Sr", "4e", 0.253, 0.0198, 0.7499], ["Co", "2a", 0, 0, 0], ["W", "2d", 0.5, 0, 0.5], ["O", "4e", 0.208, 0.0077, 0.2609], ["O", "4e", 0.2647, 0.7164, 0.0267], ["O", "4e", 0.3145, 0.2364, 0.0285]], "relaxed_in": "r²SCAN+U (U = 2.3 eV on Co and 3 eV on W)", "starting_structure": "a measured one from the Crystallography Open Database"}, "values": {"filled_shells": {"Co 3d": {"electrons_per_atom": 7.2, "centre_eV": -2.52, "lower_mark_eV": -5.3, "upper_mark_eV": -0.2}, "W 5d": {"electrons_per_atom": 3.0, "centre_eV": -4.9, "lower_mark_eV": -5.9, "upper_mark_eV": -3.3}, "O 2p": {"electrons_per_atom": 5.1, "centre_eV": -2.92, "lower_mark_eV": -5.4, "upper_mark_eV": -1.0}}, "shares_within_0.3_eV_of_the_valence_band_top_percent": {"Co 3d": 66, "O 2p": 31, "W 5d": 1, "Sr 4d": 1, "the rest": 1}, "shares_within_0.3_eV_of_the_conduction_band_bottom_percent": {"W 5d": 44, "Co 3d": 32, "O 2p": 15, "Sr 4d": 5, "the rest": 4}, "shares_of_the_highest_filled_state_percent": {"Co 3d": 64, "O 2p": 34, "Sr 4d": 1, "the rest": 1}, "shares_of_the_lowest_empty_state_percent": {"W 5d": 41, "Co 3d": 38, "O 2p": 13, "Sr 4d": 4, "the rest": 4}}, "ground_state": {"method": "r²SCAN+U", "program": "our DFT code", "energy_above_hull_meV_per_atom": 0, "magnetic_order": "antiferromagnetic"}, "notes_on_the_results": {"notes": ["The remaining notes are on the crystal's structure and ground state.", "The electrons with a U may settle in several states, and this is the lowest that a search found in this cell."]}, "run_times": {"this_property": ["Our DFT code, r²SCAN+U single point with density of states, 2 runs (40 atoms, 45 k-points, 360-point k-mesh for the density of states, spin-polarised): 3.8 to 7.2 min each on 16 vCPUs.", "Of these, the runs added for the analysis of the shells (methods run: r²SCAN+U) used 1.9 vCPU-hours.", "Of these, the runs added for the analysis of the band edges (methods run: r²SCAN+U) used 60 vCPU-minutes.", "A calculation may also rest on runs that weren't added for it."]}}